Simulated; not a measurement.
{"title": "Diffusion of In through NiSi₂, by Si vacancies", "series": ["Guests in NiSi₂, on the Si site", "In in silicides, on a non-metal's site"], "method": "Plane-wave PAW DFT in our DFT code, in a neutral periodic cell of the ideal crystal, of fixed size, at 0 K, with no zero-point energy or spin–orbit coupling. The learned potential PET-MAD-S 1.6 proposed starting structures, and gives none of the values. r²SCAN relaxed them with quicker settings: a 2×2×2 k-mesh, a smearing of 0.2 eV, coarser grids, larger cores for a host's late metals, and plane waves that fade out around 390 eV. r²SCAN's energies are single points at those structures, on a 5×5×5 mesh (interpolated from a coarser one) with that cutoff at 510 eV and a search for lower electronic and magnetic states, and are extrapolated from a smearing of 0.1 eV to none. PBEsol, RPBE and optB86b-vdW gave single points on the coarse mesh, with spin only where r²SCAN has moments and with those structures stretched to each one's own lattice, and take r²SCAN's correction for the mesh.", "search": "The potential found 8 forms and tried 48 paths between them. r²SCAN then made 9 relaxations, screened the saddles that could matter by single points, and made 2 climbing-image elastic bands, from bent starts. No saddle's vibrations were calculated. The search allows one vacancy, within 4.9 Å of the guest, and at most one host atom on a wrong site, so it leaves out clusters of vacancies. This is diffusion through the perfect lattice, while in a real film grain boundaries are often much faster.", "definitions": "The migration barrier is the highest saddle of the lowest path found on which the guest can travel without end, over the defect's lowest form. The pair has to travel as a whole, so the vacancy must also get round the guest, or leave it and come back. A binding energy is positive where the two attract. The activation energies are the highest saddle over the lone guest on its site, with and without the cost of making the vacancy, and hold at low temperature while few guests are paired. But where a vacancy costs less than the binding energy, most guests on these sites are paired in equilibrium, so the one with equilibrium vacancies counts from the pair, and equals the migration barrier. Clusters aren't allowed for. A guest that prefers another sort of site has to pay that difference too. A removed host atom goes to a reservoir at either of two limits. Each is where the host meets that pure element (face-centred cubic Ni; diamond-cubic Si) or, if that comes first, where the other element's vacancies cost nothing. Each method has its own limits, which are named as in r²SCAN. These are outer bounds, which ignore antisites, the host's other compounds and any that the guest would form. A relaxation volume is by how much the defect would swell a free crystal, and directions are on the conventional cell's three axes.", "known_errors": "Against measurements, the main method's activation energies with equilibrium vacancies, taken at a pure element's chemical potential or midway between the two and not at these records' narrower limits, were 51% off on average (2.25 eV, and at worst 101% too high, for Mo in MoSi₂) for 10 cases in TiC, ZrC, NbC, NiAl, MoSi₂, TiSi₂, CoSi₂ and TiN, and 9 were too high. That misses our mark for the values. The other functionals erred alike. The cell's size and the search's limits explain a part. The rest, which wasn't tested, is probably that real samples are off stoichiometry, and diffuse by clusters of defects or along boundaries. So diffusion in a real film may be many decades faster. The barrier wasn't checked apart from the other terms. In tests, a final mesh 1.6 times as dense moved 9 barriers by 0.01 eV on average (0.4% of their size, and 0.03 eV at most), and 21 vacancies' formation energies by 0.03 eV on average (1.4% of their size, and 0.13 eV at most). Cells of twice the size moved 14 barriers by 0.09 eV on average (3.0% of their size, and 0.39 eV at most), and 12 vacancies' formation energies by 0.07 eV on average (2.3% of their size, and 0.29 eV at most). VASP in our DFT code's place moved 7 barriers by 0.01 eV on average (0.3% of their size, and 0.02 eV at most), and 4 vacancies' formation energies by 0.01 eV on average (0.3% of their size, and 0.02 eV at most). The search can miss a lower path or form. Of 53 routes that a test searched again, twice as hard and with other potentials, 4 ended with a saddle or a resting form over 0.1 eV lower, and 2 with one that much higher, by up to 23% of the barrier. Binding energies are less sure in proportion. The denser mesh moved 7 of them by 0.03 eV on average (9% of their size, and 0.06 eV at most), and the larger cells moved 10 by 0.04 eV (10%, and 0.14 eV at most).", "doubts": ["Some of these results are doubtful; see the notes after them."], "host": {"name": "NiSi₂", "structure": "fluorite", "space_group": "Fm-3m (225)", "r²SCAN lattice constants, Å": [5.386, 5.386, 5.386], "r²SCAN bulk modulus, GPa": 161, "supercell": "192 sites, at least 15.23 Å from their images", "formation energy, eV per atom": {"r²SCAN": -0.35, "PBEsol": -0.45, "RPBE": -0.31, "optB86b-vdW": -0.33}, "r²SCAN mean Bader charges, e": {"Ni": -0.97, "Si": 0.49}, "r²SCAN chemical potentials, in eV from the pure elements'": {"Ni-rich (where Si vacancies cost nothing)": {"Ni": -0.71, "Si": -0.17}, "Si-rich": {"Ni": -1.05, "Si": 0.0}}}, "values": {"migration barrier, eV": {"r²SCAN": 1.38, "PBEsol": 1.25, "RPBE": 1.21, "optB86b-vdW": 1.17}, "vacancy's formation energy, eV": {"against pure Si": {"r²SCAN": 0.17, "PBEsol": 0.71, "RPBE": 0.59, "optB86b-vdW": 0.56}, "Ni-rich (where Si vacancies cost nothing)": {"r²SCAN": 0.0, "PBEsol": 0.03, "RPBE": 0.12, "optB86b-vdW": 0.07}, "Si-rich": {"r²SCAN": 0.17, "PBEsol": 0.71, "RPBE": 0.59, "optB86b-vdW": 0.56}}, "activation energy with equilibrium vacancies, eV": {"Ni-rich (where Si vacancies cost nothing)": {"r²SCAN": 1.38, "PBEsol": 1.25, "RPBE": 1.21, "optB86b-vdW": 1.17}, "Si-rich": {"r²SCAN": 1.38, "PBEsol": 1.79, "RPBE": 1.63, "optB86b-vdW": 1.59}}, "binding energy of the lowest pair, eV": {"r²SCAN": 0.18, "PBEsol": 0.17, "RPBE": 0.16, "optB86b-vdW": 0.15}, "activation energy at a fixed concentration of vacancies, eV": {"r²SCAN": 1.2, "PBEsol": 1.08, "RPBE": 1.04, "optB86b-vdW": 1.02}, "r²SCAN binding energy of a pair 4.66 Å apart, partly with the quicker settings, eV": -0.07, "the path's highest hop that moves the guest": {"in which": "the guest moves 2.08 Å", "its top over the lowest pair, eV": {"r²SCAN": 0.54, "PBEsol": 0.48, "RPBE": 0.41, "optB86b-vdW": 0.43}}, "directions": "That barrier is for travel in all three dimensions.", "agreement": "r²SCAN, PBEsol, RPBE and optB86b-vdW put the migration barrier from 1.17 to 1.38 eV, a spread of 15% of r²SCAN's value."}, "rates": {"about": "Each is log₁₀ of a rate in s⁻¹, as ν exp(−E/kT) with that functional's energy. ν is 6.1 THz, the frequency in a sine-shaped well of the limiting hop's r²SCAN height, length and mass. That leaves out the entropy and the number of equivalent hops, which can add two or more decades, and an error of 0.1 eV is 0.75 decades at 400 °C.", "one pair's passages over the highest saddle": {"100 °C": {"r²SCAN": -5.8, "PBEsol": -4.1, "RPBE": -3.5, "optB86b-vdW": -3.1}, "400 °C": {"r²SCAN": 2.5, "PBEsol": 3.4, "RPBE": 3.7, "optB86b-vdW": 4.0}, "800 °C": {"r²SCAN": 6.3, "PBEsol": 6.9, "RPBE": 7.1, "optB86b-vdW": 7.3}}}, "the lowest form, in r²SCAN": {"form": "The guest is on a site of Si, 0.31 Å from its centre. Empty site: Si (2.4 Å from the guest).", "guest's nearest atoms' distances, Å": {"Ni": [2.43, 2.43, 2.6, 2.6], "Si": [2.75, 2.75, 2.75, 2.75, 2.96]}, "guest's Bader charge, e": 0.62, "guest's Bader volume, Å³": 16.9, "guest's moment, μB": 0.0, "relaxation volume, Å³": -0.7, "atoms around the guest (x y z from it, Å)": "Ni 1.05 1.55 -1.55; Ni 1.05 -1.55 1.55; Ni -1.69 1.40 1.40; Ni -1.69 -1.40 -1.40; Si -0.29 0.03 -2.73; Si -0.29 2.73 -0.03; Si -0.29 -2.73 0.03; Si -0.29 -0.03 2.73; Si -2.96 0.00 0.00"}, "the highest saddle, in r²SCAN": {"on a hop in which": "an atom of Si moves 2.5 Å", "that atom's nearest atoms' distances, Å": {"Ni": [2.13, 2.13]}, "guest's nearest atoms' distances, Å": {"Ni": [2.45, 2.45, 2.55, 2.56], "Si": [2.73, 2.74, 2.78, 2.78, 2.88, 3.02]}, "guest's Bader charge, e": 0.61, "guest's Bader volume, Å³": 16.3, "guest's moment, μB": 0.0, "relaxation volume, Å³": 2.1, "atoms around the guest (x y z from it, Å)": "Ni -1.62 1.49 1.08; Ni 1.54 -1.52 1.16; Ni 1.40 1.42 -1.59; Ni -1.41 -1.41 -1.61; Si 0.03 -2.73 -0.19; Si 2.73 0.00 -0.18; Si -2.77 0.00 -0.24; Si -0.04 2.77 -0.15; Si 0.00 0.01 -2.88; Si -0.23 1.37 2.68"}, "path": {"about": "Energies here are r²SCAN's with the quicker settings, over form A, which is the lowest with the final ones. These hops can be repeated without end, and each round advances the guest by 1.9 Å along [1 0 -1] on average.", "forms": {"A": {"energy, eV": 0.0, "form": "The guest is on a site of Si, 0.31 Å from its centre. Empty site: Si (2.4 Å from the guest)."}, "B": {"energy, eV": 0.31, "form": "The guest is on a site of Si, 0.02 Å from its centre. Empty site: Si (3.8 Å from the guest)."}}, "hops": [{"from": "A", "to": "B", "in which": "an atom of Si moves 2.5 Å", "top, eV": 1.37}, {"from": "B", "to": "A", "in which": "an atom of Si moves 2.5 Å", "top, eV": 1.37}, {"from": "A", "to": "A", "in which": "the guest moves 2.08 Å", "top, eV": 0.55}]}, "notes_on_the_results": {"doubts": ["A host atom's hop limits the path, and atoms can take wrong sites well under its top. Cycles with two host atoms on wrong sites weren't tried, so the barrier is an upper bound."]}, "run_times": ["r²SCAN relaxation of the perfect supercell, in our DFT code (192 atoms): 103 s on 16 vCPUs (AMD EPYC).", "r²SCAN single points at the full cutoff, on the fine mesh with a search for lower electronic states, and on the coarse mesh, in our DFT code, 6 runs (191 to 192 atoms): 64 to 71 s each on one H100.", "single points in PBEsol, RPBE, optB86b-vdW, in our DFT code, 4 runs (191 to 192 atoms): 13 to 27 s each on one H100.", "relaxations of a reference crystal or molecule in each functional, in our DFT code, 8 runs (1 to 8 atoms): 6 to 19 s each on 8 vCPUs (AMD EPYC).", "a search for forms and paths with the learned potential PET-MAD-S 1.6, which only proposes structures (191 atoms): 1,143 s on 16 vCPUs (AMD EPYC).", "a stretch of the search for the lowest path, which is many r²SCAN relaxations and elastic bands, in our DFT code (191 atoms): 65 s on one H100.", "a search for single sites' forms with the learned potential PET-MAD-S 1.6, which only proposes structures, 2 runs (191 to 192 atoms): 149 to 417 s each on 8 vCPUs (AMD EPYC).", "r²SCAN relaxations of one site, in our DFT code, 2 runs (191 to 192 atoms): 126 to 251 s each on 8 vCPUs (AMD EPYC, AMD EPYC 9755)."]}